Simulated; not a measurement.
{"formula": "Ni2GaAl", "space_group": "Fm-3m", "property": "optical response and colour of a metal", "method": {"name": "r²SCAN", "program": "dft", "known_error": "In our tests on 21 metals, its reflectance near 633 nm missed the measured one by 4 percentage points in the median, but by 19 to 28 in copper, TiN and AuAl₂, and in an earlier test by 38 in VN."}, "notes": ["The spectrum is that of independent particles, without local fields or spin–orbit coupling. The free electrons' damping isn't calculated, but taken as 0.1 eV. The transitions between bands are smeared by 0.1 eV, and their lifetimes, which would smooth peaks and dips, are left out.", "A reflectance is a flat surface's at normal incidence, and the colour is that of its mirror reflection in daylight. They and ε are means over polarisations. The film is free-standing and has that mean ε, and the sunlight is AM1.5G. The sphere is far smaller than the wavelength, and a value for a range is a mean over photon energy. The dip is the lowest clear local minimum from 390 to 750 nm, and its place is only rough.", "The lowest plasmon is taken as the first energy at which ε₁ rises through zero with an ε₂ under 2, or under 5 if that zero is sharp. The strongest peak of energy loss can lie far higher. Over 8 eV ε₁ often grazes zero, so the plasmon can be many eV wide, and another zero could have counted. Its energy hasn't been tested against measurement."], "structure": {"cell": {"a": 5.737}, "sites": [["Ni", "8c", 0.25, 0.25, 0.25], ["Ga", "4a", 0, 0, 0], ["Al", "4b", 0.5, 0.5, 0.5]], "relaxed_in": "r²SCAN", "starting_structure": "a calculated one from the Open Quantum Materials Database"}, "values": {"unscreened_plasma_energy_of_free_electrons_eV": 7.34, "lowest_plasmon_eV": 18.23, "interband_onset_eV": null, "reflectance_percent": {"450 nm": 46, "550 nm": 31, "633 nm": 35, "650 nm": 36}, "permittivity_at_633_nm": {"ε1": 0.33, "ε2": 6.8}, "dip_in_reflectance": {"wavelength_nm": 560, "reflectance_percent": 31}, "interband_ε2": {"0.5 eV": 1.8, "0.75 eV": 1.2, "1 eV": 1.5, "1.25 eV": 3.3, "1.5 eV": 4.1, "2 eV": 6.3, "3 eV": 12, "5 eV": 6.9}, "colour_CIELAB": {"L*": 65, "a*": 5, "b*": -14, "C*": 15}, "sunlight_absorbed_by_an_opaque_piece_percent": 38, "daylight_through_a_10_nm_film_percent": 46, "absorption_of_a_small_sphere_in_water_um2_per_um3": {"400 to 700 nm": 20, "700 to 1350 nm": 10}, "mean_interband_ε2_from_800_to_2500_nm": 2.3}, "ground_state": {"method": "r²SCAN", "program": "dft", "energy_above_hull_meV_per_atom": 18, "magnetic_order": "none"}, "notes_on_the_results": {"notes": ["The mean ε₁ first rises through zero at 1.93 eV, but with an ε₂ of 6.7 that is too damped to count as a plasmon. The lowest zero that is sharp, or has little loss, is the plasmon at 18.23 eV.", "Up to 8 eV, the mean ε₂ of the transitions between bands has local peaks of 14 at 2.7 eV, 15 at 4.5 eV and 14 at 5.9 eV. It is already over 1 at 0.3 eV, the lowest energy that is looked at, so no onset is given. A clear window, in which it stays under 1 just above the plasmon, is looked for only where the plasmon lies under 5 eV.", "Between 0.5 and 5 eV, a small sphere of it in water absorbs with its most prominent peak at 4.88 eV, where its cross-section for each volume is 59 μm² per μm³ and ε is −0.51 + 7.7i. The sphere's plasmon needs ε₁ near −3.5 and a small ε₂."]}, "run_times": {"this_property": ["r²SCAN single point with independent-particle optics (4 atoms, 11×11×11 k-mesh, 54 bands, k·p interpolation between the k-points): 24 s on 4 vCPUs (AMD EPYC)."]}}